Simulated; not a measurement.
{"guest": "As", "face": "IrAl(110)", "about": "As in place of Ir, from the face inwards. That bears on whether it gathers at the face of a growing film of IrAl, or is buried in it. The face was cut from the crystal with a = 3.01 Å, with Al and Ir outermost.", "method": "Plane-wave PAW DFT in VASP 6.6.1, with its usual datasets at 450 eV. rev-vdW-DF2 made the structures, from the proposals of the learned potential PET-MAD. RPBE, BEEF-vdW and r²SCAN+rVV10 are single points on those, with all lengths scaled to each one's own lattice. The face is an ideal one, in a small cell with no other defect, and energies are electronic unless they say otherwise. The slab is Al24Ir24, 10.8 Å thick with its lowest 16 atoms held, in a cell of 0.51 nm² by 24.1 Å. Its k-mesh is 3×3 for structures and 5×5 for energies, which are extrapolated from a Gaussian smearing of 0.2 eV, and have a dipole correction. The slab's runs have no spin, and each state was tested for a magnet from one start in rev-vdW-DF2. Against rev-vdW-DF2's, lengths are +0.8% in RPBE, +0.5% in BEEF-vdW, -0.5% in r²SCAN+rVV10. The guest is counted from AsH3 less 3/2 H2, in the gas, and the atom that it replaces from solid Ir, which needn't be in equilibrium with this compound.", "search": "One Ir atom was replaced in each of 3 of its planes. At each site, PET-MAD relaxed 32 starts up to 1.5 Å off the site, and DFT the lowest one or two that stayed within 2.4 Å of it and left the other atoms on theirs. Any structure in which whole planes of the film had slid was set aside, even if lower, since these values are for the unfaulted film. The guest may be lower between the atoms, on top of the face, or where a neighbour has filled the site, none of which is sought here, and nor is any barrier.", "known_errors": ["Our check against measurements, mostly quoted ones, had only lone atoms in pure metals, with no halogen and only two on a lattice site. It added the interstitials' zero-point energies. For the deepest H's energy against the enthalpy of solution in the bulk, in 14 cases (H), rev-vdW-DF2 was off by a mean 0.11 eV (24% of their mean size), and by 21% in the changes between them, which met our mark. The first figure is 42% in RPBE, 52% in BEEF-vdW and 23% in r²SCAN+rVV10. For the face's state against the deepest, beside the enthalpy of segregation, in 15 cases (C, S, Si and H), rev-vdW-DF2 was off by a mean 0.29 eV (23% of their mean size), and by 56% in the changes between them, which missed our mark. The first figure is 25% in RPBE, 25% in BEEF-vdW and 30% in r²SCAN+rVV10. Those on a lattice site were off by 0.70 eV (50%) and 0.75 eV (79%), against measurements that we had marked beforehand as weak.", "In random samples, the differences between a case's states and tops moved by a mean 0.01 eV (1% of their mean size) and at most 0.10 eV, in 174 cases, with two more k-points each way in rev-vdW-DF2. Lone atoms' formation energies then moved by a mean 0.01 eV (1% of their mean size) and at most 0.14 eV, in 171 cases. The Bader charges' grid wasn't tested.", "Our DFT code, a second code with its own datasets, differed on the energies between states and tops by a mean 0.02 eV (1% of their mean size) and at most 0.14 eV, in 122 cases, and in r²SCAN+rVV10 by a mean 0.02 eV (1% of their mean size) and at most 0.15 eV, in 122 cases. It didn't repeat the formation energies.", "On lattice sites, a larger slab moved those differences in rev-vdW-DF2 by a mean 0.11 eV (13% of their mean size) and at most 0.53 eV, in 18 cases, and the formation energies by a mean 0.09 eV (5% of their mean size) and at most 0.59 eV, in 20 cases.", "Between the atoms, a larger slab moved those differences in rev-vdW-DF2 by a mean 0.08 eV (4% of their mean size) and at most 0.37 eV, in 9 cases, and the formation energies by a mean 0.05 eV (4% of their mean size) and at most 0.20 eV, in 9 cases.", "With three times the starts, on the same potential, 1 of 119 states and 1 of 15 tops were new or over 0.05 eV lower."], "sites": [{"site_under_the_outermost_atoms_Å": 0.3, "the_guest_lies": "beside or over the vacancy, rather than in it", "formation_energy_eV": {"rev-vdW-DF2": 0.02, "RPBE": 0.48, "BEEF-vdW": 0.27, "r²SCAN+rVV10": 0.3, "range": "0.46 eV, 172% of their mean size", "signs": "too near zero to tell"}, "energy_over_that_at_4.4_Å_eV": {"rev-vdW-DF2": -2.67, "RPBE": -2.65, "BEEF-vdW": -2.63, "r²SCAN+rVV10": -3.08, "range": "0.45 eV, 16% of their mean size", "signs": "agree"}, "in_rev-vdW-DF2": {"move_off_the_site_Å": 2.1, "height_over_the_clean_face's_outermost_atoms_Å": 1.45, "nearest_neighbours_Å": {"Ir": [2.42], "Al": [2.65, 2.65]}, "bader_charge_e": -0.56, "largest_move_of_a_film_atom_Å": 0.16, "it_and_its_neighbours_Å": "As 0.00 0.00 1.45; Ir 1.45 -1.03 -0.18; Al 1.46 1.63 -0.04; Al -1.06 -1.92 -0.04"}}, {"site_under_the_outermost_atoms_Å": 2.3, "the_guest_lies": "in the site", "formation_energy_eV": {"rev-vdW-DF2": 1.83, "RPBE": 2.37, "BEEF-vdW": 2.13, "r²SCAN+rVV10": 2.45, "range": "0.62 eV, 28% of their mean size", "signs": "agree"}, "energy_over_that_at_4.4_Å_eV": {"rev-vdW-DF2": -0.86, "RPBE": -0.76, "BEEF-vdW": -0.76, "r²SCAN+rVV10": -0.92, "range": "0.16 eV, 19% of their mean size", "signs": "agree"}, "in_rev-vdW-DF2": {"move_off_the_site_Å": 0.58, "height_over_the_clean_face's_outermost_atoms_Å": -1.77, "nearest_neighbours_Å": {"Ir": [2.57, 2.57, 2.91, 3.1], "Al": [2.68, 2.68, 2.73, 2.74, 2.74, 2.77, 2.93, 2.99]}, "bader_charge_e": -0.43, "largest_move_of_a_film_atom_Å": 0.47, "it_and_its_neighbours_Å": "As 0.00 0.00 -1.77; Ir -1.24 -1.64 -0.22; Ir 1.14 1.72 -0.22; Al -0.08 -2.63 -2.26; Al 2.46 0.96 -2.26; Al 1.33 -0.94 0.43; Al -0.06 2.69 -2.25; Al -2.56 -0.84 -2.25; Al -1.43 1.01 0.37; Ir 2.34 -1.65 -2.30; Al 1.12 -0.79 -4.36; Al -1.25 0.88 -4.34; Ir -2.49 1.76 -2.32"}}, {"site_under_the_outermost_atoms_Å": 4.4, "the_guest_lies": "in the site", "formation_energy_eV": {"rev-vdW-DF2": 2.68, "RPBE": 3.13, "BEEF-vdW": 2.9, "r²SCAN+rVV10": 3.38, "range": "0.70 eV, 23% of their mean size", "signs": "agree"}, "in_rev-vdW-DF2": {"move_off_the_site_Å": 0.22, "height_over_the_clean_face's_outermost_atoms_Å": -4.21, "nearest_neighbours_Å": {"Al": [2.65, 2.65, 2.68, 2.68, 2.68, 2.68, 2.77, 2.77], "Ir": [2.82, 2.83, 2.97, 2.97, 3.16, 3.16]}, "bader_charge_e": -0.69, "largest_move_of_a_film_atom_Å": 0.18, "it_and_its_neighbours_Å": "As 0.00 0.00 -4.21; Al -1.29 0.91 -2.08; Al 1.29 -0.91 -2.08; Al -0.01 -2.67 -4.38; Al -2.52 -0.90 -4.38; Al 2.51 0.91 -4.38; Al 0.02 2.67 -4.38; Al 1.22 -0.86 -6.55; Al -1.22 0.86 -6.55; Ir -1.21 -1.71 -2.32; Ir 1.21 1.71 -2.32; Ir 2.42 -1.71 -4.39; Ir -2.42 1.71 -4.39; Ir -1.24 -1.75 -6.53; Ir 1.24 1.75 -6.53"}}], "run_times": ["rev-vdW-DF2 single points on a crystal at several volumes in VASP, 2 runs (1 to 2 atoms): 359 to 395 s each on 16 vCPUs (AMD EPYC).", "RPBE single points on a crystal at several volumes in VASP, 2 runs (1 to 2 atoms): 24 to 35 s each on 16 vCPUs (AMD EPYC).", "BEEF-vdW single points on a crystal at several volumes in VASP, 2 runs (1 to 2 atoms): 226 to 438 s each on 16 vCPUs (AMD EPYC, Intel Xeon).", "r²SCAN+rVV10 single points on a crystal at several volumes in VASP, 2 runs (1 to 2 atoms): 80 to 107 s each on 16 vCPUs (AMD EPYC).", "a search with the learned potential PET-MAD, 4 runs (48 atoms): 47 to 60 s each on 16 vCPUs (AMD EPYC).", "rev-vdW-DF2 relaxation of a slab in VASP, with the learned potential PET-MAD choosing the steps, 6 runs (48 atoms): 338 to 680 s each on 16 vCPUs (AMD EPYC, Intel Xeon).", "rev-vdW-DF2 single point on a slab in VASP, with Bader's charges by critic2, 4 runs (48 atoms): 281 to 347 s each on 16 vCPUs (AMD EPYC, Intel Xeon).", "RPBE, BEEF-vdW and r²SCAN+rVV10 single points on a slab in VASP, 4 runs (48 atoms): 1,129 to 1,588 s each on 16 vCPUs (AMD EPYC, Intel Xeon).", "rev-vdW-DF2 test for spin in VASP, 4 runs (48 atoms): 498 to 706 s each on 16 vCPUs (AMD EPYC, Intel Xeon).", "rev-vdW-DF2 relaxation of a molecule, and its single points in four functionals, in VASP, 2 runs (2 to 4 atoms): 132 to 254 s each on 16 vCPUs (AMD EPYC)."]}